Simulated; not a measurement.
{"formula": "Sc4Ga3Si", "space_group": "Pmm2", "property": "Bader charges", "method": {"name": "r²SCAN, with Bader's analysis of the density", "program": "our DFT code", "known_error": "In our tests on over 100 crystals, our DFT code's and VASP's mean charges of an element differed by 0.01 e in the median, and by about 0.3 e at most, in perchlorates, where our DFT code's match a calculation with all the electrons."}, "notes": ["Sites are numbered by element in the order of the structure's list, and are given only where an element's atoms differ by 0.05 e or more.", "A Bader charge is not an oxidation state: in a salt it's usually smaller, and in an alloy it also counts how the atoms share the space.", "Our own script averages the atoms' charges, and gives any maximum of the density on a bond between two like atoms of a non-metal or metalloid to those atoms.", "Electrons between the atoms, as in an electride, count as an atom's unless the density has a maximum there."], "caution": "The crystal's structure or ground state is in some doubt; see the notes after the results.", "structure": {"cell": {"a": 3.806, "b": 4.046, "c": 10.106}, "sites": [["Sc", "1a", 0, 0, 0], ["Sc", "1b", 0, 0.5, 0.5001], ["Sc", "1c", 0.5, 0, 0.2733], ["Sc", "1d", 0.5, 0.5, 0.7797], ["Ga", "1a", 0, 0, 0.72], ["Ga", "1b", 0, 0.5, 0.2177], ["Ga", "1c", 0.5, 0, 0.5565], ["Si", "1d", 0.5, 0.5, 0.0587]], "relaxed_in": "r²SCAN", "starting_structure": "a calculated one from the Alexandria database"}, "values": {"mean_charges_e": {"Sc": 1.5, "Ga": -1.44, "Si": -1.66}, "charges_of_unlike_sites_e": {"Ga1": -1.5, "Ga2": -1.33, "Ga3": -1.49}, "mean_basin_volumes_Å3": {"Sc": 12.5, "Ga": 26.2, "Si": 27.2}}, "ground_state": {"method": "r²SCAN", "program": "our DFT code", "energy_above_hull_meV_per_atom": 4, "magnetic_order": "ferromagnetic", "kind_of_order_is_decided_in_this_method": false}, "notes_on_the_results": {"notes": ["The remaining notes are on the crystal's structure and ground state.", "The magnetic order is undecided, since the lowest states are too close to rank with confidence. DFT often gives a metal weak moments that the real one lacks, so this one's may not be real."]}, "run_times": {"this_property": ["Our DFT code, r²SCAN single point with Bader charges (8 atoms, 560 k-points, spin-polarised): 63 s on 16 vCPUs (AMD EPYC)."]}}